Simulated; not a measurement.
{"formula": "C4H32Ca3O26P2", "space_group": "P-1", "property": "band gap", "method": {"name": "HSE06, without phonons or spin–orbit coupling, but for the values that name the coupling", "program": "dft", "known_error": "In our tests on crystals of molecules or rare-gas atoms, HSE06's gap was 2 to 4.6 eV narrower than our G₀W₀'s and 3.8 narrower than one measured band gap, though 0.3 above one edge of absorption."}, "notes": ["HSE06's band edges were sought on its k-mesh, at points where the ground state's bands lie at or near their edges, and where its own levels pointed to a narrower gap. So a place that symmetry doesn't fix is usually taken from those bands, and is only rough.", "Coordinates of k are in the reciprocal axes of the conventional cell."], "structure": {"cell": {"a": 6.158, "b": 9.174, "c": 11.151, "alpha": 66.75, "beta": 85.94, "gamma": 86.79}, "sites": [["Ca", "1a", 0, 0, 0], ["Ca", "2i", 0.4389, 0.3945, 0.2893], ["H", "2i", 0.04, 0.4994, 0.684], ["H", "2i", 0.0679, 0.8613, 0.7644], ["H", "2i", 0.0544, 0.1577, 0.4148], ["H", "2i", 0.0915, 0.6537, 0.239], ["H", "2i", 0.1114, 0.5362, 0.8506], ["H", "2i", 0.1576, 0.2585, 0.5462], ["H", "2i", 0.2125, 0.6605, 0.5196], ["H", "2i", 0.282, 0.5017, 0.9543], ["H", "2i", 0.2861, 0.4771, 0.5577], ["H", "2i", 0.2934, 0.8917, 0.5419], ["H", "2i", 0.321, 0.8019, 0.9108], ["H", "2i", 0.3984, 0.2347, 0.5858], ["H", "2i", 0.3764, 0.287, 0.8895], ["H", "2i", 0.3987, 0.9738, 0.8288], ["H", "2i", 0.4038, 0.7559, 0.1703], ["H", "2i", 0.4345, 0.95, 0.6275], ["C", "2i", 0.108, 0.1336, 0.2454], ["C", "2i", 0.2122, 0.2364, 0.1141], ["P", "2i", 0.2023, 0.9247, 0.3008], ["O", "2i", 0.0879, 0.8418, 0.4362], ["O", "2i", 0.0915, 0.5399, 0.259], ["O", "2i", 0.1384, 0.859, 0.2025], ["O", "2i", 0.1586, 0.1933, 0.3396], ["O", "2i", 0.1721, 0.2077, 0.0162], ["O", "2i", 0.2377, 0.5807, 0.8698], ["O", "2i", 0.2728, 0.5649, 0.5885], ["O", "2i", 0.2979, 0.3116, 0.5245], ["O", "2i", 0.3081, 0.9095, 0.9067], ["O", "2i", 0.3339, 0.3447, 0.1085], ["O", "2i", 0.3664, 0.8583, 0.6231], ["O", "2i", 0.4489, 0.923, 0.3113], ["O", "2i", 0.4902, 0.33, 0.82]], "relaxed_in": "r²SCAN+rVV10", "starting_structure": "a measured one from the Crystallography Open Database"}, "values": {"band_gap_eV": 6.72, "gap_type": "indirect", "valence_top_at": "zone-boundary point k = (0.5, 0.5, 0)", "conduction_bottom_at": "Γ", "least_direct_gap_eV": 6.78, "least_direct_gap_at": "near k = (−0.32, 0.46, 0.16)", "band_gap_with_spin_orbit_eV": 6.72}, "ground_state": {"method": "r²SCAN+rVV10", "program": "dft", "energy_above_hull_meV_per_atom": 59, "band_gap_eV": 5.47, "magnetic_order": "none"}, "notes_on_the_results": {"notes": ["Spin–orbit coupling doesn't change the gap in r²SCAN on this structure, and so is taken not to change HSE06's."]}, "run_times": {"this_property": ["HSE06 single point with band energies (67 atoms, 12 k-points, bands at 8 k-points): 29 s on 16 vCPUs (AMD EPYC).", "r²SCAN single point, 2 runs (67 atoms): 15 s (72 k-points) and 21 s (24 k-points) on 16 vCPUs.", "r²SCAN single point with band energies, 3 runs (67 atoms, 24 k-points): from 27 s (bands at 86 k-points) to 1.7 min (bands at 63 k-points) on 16 vCPUs, summing to 2.6 min.", "r²SCAN+SOC single point with band energies (67 atoms, 24 k-points, with a search for the band edges over many further k-points): 48 s on 16 vCPUs (AMD EPYC).", "Together these used 71 vCPU-minutes.", "Of these, the runs added for a study of the band edges with spin–orbit coupling (methods run: r²SCAN, r²SCAN+SOC) used 64 vCPU-minutes.", "A calculation may also rest on runs that weren't added for it."]}}